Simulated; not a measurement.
{"formula": "NaIO2F2", "space_group": "Cmcm", "property": "refractive index and optical absorption", "method": {"name": "r²SCAN by independent particles, moved to HSE06's gap, without excitons, local fields, phonons or spin–orbit coupling", "program": "dft", "known_error": "In our tests on 54 crystals with direct gaps over 1.2 eV, it missed the refractive index measured below the gap by 3% on average, while Abbe numbers were about a quarter too high, and absorption near the edge was often only half the measured."}, "notes": ["Local fields, which are strong in a molecule or a molecular ion, would lower the index most along its bonds, and can halve the birefringence. If p, d or f levels of I form a band edge, spin–orbit coupling mixes them, which can brighten a weak or forbidden transition, though not one that parity forbids, and can shrink the spread between polarisations.", "The onsets share the error of HSE06's gap. In our tests on 19 crystals other than halides to which it gave over 6 eV, HSE06 missed the measured gap, mostly an edge of absorption, by 0.65 eV on average, and was usually too narrow.", "Coordinates of k are in the reciprocal axes of the conventional cell.", "The remaining notes are on the crystal's structure and ground state.", "The gap of a halide in r²SCAN is typically 25 to 35% too narrow, by our tests."], "caution": "Some of these results are doubtful; see the notes after them.", "values": {"refractive_index_at_long_wavelengths": 1.69, "electronic_permittivity": 2.85, "refractive_index_at_589_nm": 1.72, "refractive_index_at_589_nm_by_polarisation": {"along a": 1.69, "along b": 1.61, "along c": 1.84}, "birefringence_at_long_wavelengths": 0.212, "birefringence_at_589_nm": 0.231, "abbe_number": 36, "onset_of_direct_absorption_at_1_per_μm_eV": 6.28, "onset_above_band_gap_eV": 0.26, "onset_of_direct_absorption_at_10_per_μm_eV": 6.34, "direct_absorption_at_589_nm_per_μm": 0, "efficiency_of_an_ideal_solar_cell_0.5_μm_thick_by_direct_absorption_percent": 0.0}, "structure": {"cell": {"a": 6.965, "b": 7.29, "c": 7.343}, "sites": [["Na", "4a", 0, 0, 0], ["I", "4c", 0, 0.464, 0.25], ["O", "8f", 0, 0.3112, 0.0606], ["F", "8g", 0.2073, 0.9642, 0.25]], "relaxed_in": "r²SCAN", "starting_structure": "a measured one from the Crystallography Open Database"}, "ground_state": {"method": "r²SCAN", "program": "dft", "energy_above_hull_meV_per_atom": 0, "magnetic_order": "none"}, "notes_on_the_results": {"notes": ["Every transition is moved up by 1.06 eV, which makes the least direct gap 6.15 eV, as in HSE06. The band gap in HSE06 is 6.01 eV, and without phonons nothing is absorbed between the two.", "The transition across r²SCAN's least direct gap, at a point near k = (0.5, 0.5, 0.25), is weak: its Kane energy 2|p|²/m is 0.02 eV, as a mean over polarisations (0.00 along a, 0.00 along b and 0.05 along c). The first transition at that point whose mean Kane energy is 1 eV or more lies 0.70 eV higher.", "Some polarisation reaches 1 per μm at 6.27 eV, and at 6.42 eV all of them do, a spread of 0.15 eV. By axis, it is first reached at 6.27 eV along a, 6.42 eV along b and 6.27 eV along c.", "Up to 13 eV, the mean ε₂, smoothed, has peaks of 8.2 at 7.0 eV, 3.1 at 9.2 eV, 2.1 at 11.7 eV and 2.2 at 12.6 eV.", "Spin–orbit coupling, which is left out, narrows the least direct gap by 0.09 eV, and may move the onsets by as much."]}, "run_times": {"this_property": ["HSE06 single point with band energies (12 atoms, 32 k-points, bands at 3 k-points): 20 s on 16 vCPUs (AMD EPYC).", "r²SCAN single point with independent-particle optics, 2 runs (12 atoms, 96 k-points): 12 s (1 k-point for the optics, 25 empty bands) and 4.2 min (40 empty bands) on 4 vCPUs (AMD EPYC).", "Together these used 23 vCPU-minutes."]}}